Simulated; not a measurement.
{"formula": "CsV2OS2", "space_group": "P4/mmm", "property": "electric field gradients and quadrupole couplings", "method": {"name": "r²SCAN", "program": "dft", "known_error": "In our tests on 74 crystals, none a known magnet or with a U, 83 quadrupole couplings lay typically 10% from the measured ones, but small ones can be far off, and in four salts with nearly degenerate d orbitals Fe's Mössbauer splittings were mostly 1.6 to 3 times too large."}, "notes": ["The gradients are for atoms at rest. Vzz is the tensor's principal value of largest size. A coupling is the size of eQVzz/h, for the isotope's tabulated quadrupole moment Q (Stone, IAEA, INDC(NDS)-0833, 2021).", "The gradients are those of the magnetic state, whose order, uneven filling of the orbitals or slight distortion can give a site a gradient or an asymmetry that the structure's symmetry forbids. Where it makes a site's atoms differ, the largest is given. An NQR line leaves out the hyperfine field of that order, which would split it.", "The remaining notes are on the crystal's structure and ground state.", "Without a U, r²SCAN can turn an insulating sulfide or selenide with moments into a metal, as r²SCAN did GaV₄S₈ in our tests, though most such metals had no gap in HSE06 either.", "r²SCAN can give a metal moments that are too large, or that the real one lacks, and can choose the wrong order.", "r²SCAN's large moments on V made several metals' volumes over 5% too large in our tests."], "caution": "Some of these results are doubtful; see the notes after them.", "structure": {"cell": {"a": 3.968, "c": 7.579}, "sites": [["Cs", "1a", 0, 0, 0], ["V", "2e", 0, 0.5, 0.5], ["O", "1b", 0, 0, 0.5], ["S", "2h", 0.5, 0.5, 0.2911]], "relaxed_in": "r²SCAN", "starting_structure": "a calculated one from the Materials Project"}, "values": {"sites": {"Cs": {"Vzz_1e21_V_per_m2": -6.51, "asymmetry": 0.0, "isotope": "133Cs", "quadrupole_coupling_size_MHz": 0.54, "highest_NQR_line_MHz": 0.116}, "V": {"Vzz_1e21_V_per_m2": 6.83, "asymmetry": 0.29, "Vzz_axis": "along c", "isotope": "51V", "quadrupole_coupling_size_MHz": 8.59, "highest_NQR_line_MHz": 1.83}, "O": {"Vzz_1e21_V_per_m2": null}, "S": {"Vzz_1e21_V_per_m2": -1.3, "asymmetry": 0.0, "isotope": "33S", "quadrupole_coupling_size_MHz": 2.18, "highest_NQR_line_MHz": 1.09}}}, "ground_state": {"method": "r²SCAN", "program": "dft", "energy_above_hull_meV_per_atom": 0, "magnetic_order": "antiferromagnetic"}, "notes_on_the_results": {"notes": ["In 10²¹ V/m², Vzz comes out as −0.09 (asymmetry 0.00) at O. That isn't given as a value, since it changes much with the k-points.", "By Löwdin's projections, V's d orbitals hold 3.66 electrons, and dxy + dx²−y² − (dxz + dyz)/2 − dz² is +0.14, with z along the axis of Vzz. These counts move charge from anions to cations, so they compare only between sites with like neighbours, and to about 0.03 electron. A positive imbalance makes Vzz more positive, but uneven p orbitals, which aren't counted, often outweigh it.", "At Cs and S, a coarser mesh of k-points may change the gradient by up to a quarter, or by 0.04 × 10²¹ V/m² where it is small."]}, "run_times": {"this_property": ["r²SCAN single point with electric field gradients, 2 runs (12 atoms, spin-polarised): 14 s (392 k-points) and 18 s (768 k-points) on 16 vCPUs (AMD EPYC).", "r²SCAN single point (12 atoms, 392 k-points, spin-polarised): 16 s on 16 vCPUs (AMD EPYC).", "Together these used 13 vCPU-minutes."]}}